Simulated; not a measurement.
{"formula": "Ca2CrSbO6", "space_group": "P2_1/m", "property": "lattice thermal conductivity", "of": {"temperature_K": 300}, "method": {"name": "the phonons' Boltzmann equation with three-phonon, four-phonon and isotope scattering but none by spins, and wave-like tunnelling between branches, on forces from r²SCAN+U", "program": "The DFT code, phono3py 4.13 and FourPhonon 1.3, with our own scripts for the force constants", "known_error": "In our test of r²SCAN near 300 K on 44 crystals that are bonded in three dimensions, it lay typically 13% above single crystals' measured values and 50% above polycrystals', and one in ten was off by a factor of 2. None of those was a metal or a magnet, or held hydrogen."}, "notes": ["The crystal is taken as perfectly ordered, and any mixing of its elements on one kind of site, as in a solid solution, would usually lower the conductivity, and greatly if their masses differ widely.", "The conductivity is a mean over directions, for the perfect lattice as it is at 0 K, whether or not that survives to this temperature.", "The force constants were fitted to the forces in 70 randomly displaced supercells, with Born charges found by perturbation theory with PBEsol+U, on the crystal as relaxed in that, with a U of 2.8 eV on Cr.", "The forces are those of the antiferromagnetic state that was calculated, at 0 K. Heat that the spins carry is left out, and so is their scattering of phonons. That scattering would lower the lattice's part, above all where the spins are disordered. In our test at 300 K, MnF₂, MnO and MnTe, and NiO and Fe₂O₃ with a U, came out at 0.7 to 1.4 times their measured conductivities, but Cr₂O₃ at 3.4 times.", "The strongest bonds set the cubic forces' share, which says little of a loosely held atom.", "The carriers' medians are weighted by the heat that each mode carries, and that of the free path needn't be the product of the other two. These medians follow whichever modes still carry the heat, so more scattering can raise them.", "Branches are counted from the lowest at each wavevector.", "The phonons' mesh has 315 wavevectors, and a listed mode's share of the heat is that of all its equivalent wavevectors together. The modes nearest Γ also stand for the longer waves that the mesh misses, so their shares, and those of the lowest frequencies, depend on the mesh.", "Tunnelling between branches is in the conductivity, and is left out of the shares of the heat and of the medians.", "An element's sites are numbered in the order in which the structure lists them.", "The heat capacity and the diffusivity too are the vibrations' alone.", "Wavevectors q are in the reciprocal axes of the conventional cell.", "The values leave out spin–orbit coupling.", "The remaining notes are on the crystal's structure and ground state.", "In our tests on oxides, the gap in r²SCAN with a U missed measured ones by 0.5 eV on average, and was about as often too wide as too narrow.", "r²SCAN+U can choose the wrong magnetic order, or give one to a crystal that really has none."], "structure": {"cell": {"a": 5.385, "b": 7.739, "c": 5.526, "beta": 90.03}, "sites": [["Ca", "2e", 0.0153, 0.25, 0.4357], ["Ca", "2e", 0.4952, 0.25, 0.9597], ["Cr", "2a", 0, 0, 0], ["Sb", "2d", 0.5, 0, 0.5], ["O", "2e", 0.5943, 0.25, 0.5274], ["O", "2e", 0.9174, 0.25, 0.0253], ["O", "4f", 0.2061, 0.0463, 0.6991], ["O", "4f", 0.3029, 0.0469, 0.2083]], "relaxed_in": "r²SCAN+U (U = 1 eV on Cr)", "starting_structure": "a calculated one from the Materials Project"}, "values": {"conductivity_W_per_m_K": 7.0, "conductivity_by_axis_W_per_m_K": {"a": 6.4, "b": 7.8, "c": 6.7}, "isotopically_pure_conductivity_W_per_m_K": 7.0, "conductivity_in_100_nm_grains_W_per_m_K": 4.8, "conductivity_by_axis_within_one_100_nm_grain_W_per_m_K": {"a": 4.3, "b": 5.6, "c": 4.5}, "frequency_below_which_heat_is_carried_in_100_nm_grains_cm-1": {"50%": 98, "90%": 292}, "percent_of_heat_by_the_lowest_three_branches_in_100_nm_grains": 65, "lattice_thermal_diffusivity_mm2_per_s": 2.5, "isochoric_heat_capacity_MJ_per_m3_K": 2.77, "heat_carriers": {"median_free_path_nm": 42, "median_speed_km_per_s": 3.9, "median_lifetime_ps": 8.3, "percent_of_heat_capacity_that_carries_half_the_heat": 0.61}, "frequency_below_which_heat_is_carried_cm-1": {"50%": 84, "90%": 229}, "percent_of_heat_by_frequency_cm-1": {"0 to 50": 16, "50 to 100": 48, "100 to 150": 18, "150 to 200": 6, "200 to 250": 3, "250 to 300": 3, "300 to 350": 2, "over 350": 5}, "percent_of_heat_by_branch": {"1": 25, "2": 23, "3": 28, "4": 3, "5": 3, "6": 1, "7 to 60": 19}, "modes_that_carry_the_most_heat": [{"branch": 3, "at": "q = (1/9, 0, 0)", "equivalent_wavevectors": 2, "frequency_cm-1": 50, "speed_km_per_s": 7.2, "lifetime_ps": 32, "percent_of_heat": 4.2}, {"branch": 3, "at": "q = (0, 1/5, 1/7)", "equivalent_wavevectors": 4, "frequency_cm-1": 95, "speed_km_per_s": 7.4, "lifetime_ps": 12, "percent_of_heat": 3.6}, {"branch": 3, "at": "q = (0, 0, 1/7)", "equivalent_wavevectors": 2, "frequency_cm-1": 64, "speed_km_per_s": 7.2, "lifetime_ps": 19, "percent_of_heat": 3.5}, {"branch": 3, "at": "q = (0, 1/5, 0)", "equivalent_wavevectors": 2, "frequency_cm-1": 66, "speed_km_per_s": 7.5, "lifetime_ps": 14, "percent_of_heat": 2.9}, {"branch": 3, "at": "q = (1/9, 1/5, 0)", "equivalent_wavevectors": 4, "frequency_cm-1": 82, "speed_km_per_s": 7.1, "lifetime_ps": 9.8, "percent_of_heat": 2.8}, {"branch": 1, "at": "q = (1/9, 1/5, 0)", "equivalent_wavevectors": 4, "frequency_cm-1": 47, "speed_km_per_s": 4.1, "lifetime_ps": 24, "percent_of_heat": 2.2}, {"branch": 1, "at": "q = (1/9, 0, 0)", "equivalent_wavevectors": 2, "frequency_cm-1": 29, "speed_km_per_s": 4.2, "lifetime_ps": 44, "percent_of_heat": 2.0}, {"branch": 2, "at": "q = (0, 0, 1/7)", "equivalent_wavevectors": 2, "frequency_cm-1": 41, "speed_km_per_s": 4.7, "lifetime_ps": 24, "percent_of_heat": 1.9}], "heat_capacity_weighted_anharmonic_linewidth_percent_of_frequency": 1.6, "cubic_forces_at_classical_thermal_displacements_percent_of_harmonic": 15, "four_phonon_percent_of_heat_carrying_phonons_scattering": 9, "tunnelling_percent_of_conductivity": 7}, "ground_state": {"method": "r²SCAN+U", "program": "dft", "energy_above_hull_meV_per_atom": 29, "magnetic_order": "antiferromagnetic"}, "notes_on_the_results": {"notes": ["The conductivity would be 10% higher without four-phonon scattering, and unchanged in the relaxation-time approximation.", "Our own correction for the longest sound waves, which phono3py's mesh samples poorly, gives 16% of the conductivity.", "The grains' walls are taken to scatter every phonon. The conductivity in grains includes 0.52 W/(m K) of tunnelling, which was calculated again with the walls' scattering added to the modes' widths. The values by axis within one grain include tunnelling.", "Tunnelling isn't calculated again for the mean values without four-phonon scattering and with one isotope of each element, but is held at 0.52 W/(m K).", "By the fitted force constants, the lowest optical mode at Γ is 126 cm⁻¹, with 38% of its kinetic energy on Sb, 31% on O (18% on O3 and 13% on O4), 20% on Ca (13% on Ca1) and 11% on Cr; and the lowest mode of the waves that double the cell, at q = (0, 1/2, 0), is 88 cm⁻¹, moving the atoms mostly along a, with 38% of its kinetic energy on Sb, 28% on O (12% on O3), 22% on Ca (13% on Ca1) and 13% on Cr. A mode can be low because its atoms are heavy, so these shares needn't show which atom is held most loosely.", "A separate calculation of its harmonic spectrum, by frozen waves, found no imaginary mode at its own wavevectors.", "The remaining notes are on the crystal's structure and ground state.", "The crystal lies 29 meV per atom above another structure of this formula, one from OQMD in space group P2_1/c."]}, "run_times": {"this_property": ["Drawing of randomly displaced supercells: 3 s on 4 vCPUs (AMD EPYC).", "r²SCAN+U single point, 74 runs (spin-polarised): from 10 s (60 atoms, 2×2×2 k-mesh) to 79 s (100 atoms, 6 k-points) on 16 vCPUs, summing to 44 min.", "PBEsol+U single point (20 atoms, 36 k-points, spin-polarised): 27 s on 4 vCPUs (Intel Xeon).", "PBEsol+U single point (20 atoms, 180 k-points, spin-polarised): 30 s on 16 vCPUs (Intel Xeon).", "PBEsol+U relaxation (20 atoms, 36 k-points, spin-polarised, 5 steps): 16 s on 16 vCPUs (Intel Xeon).", "PBEsol+U single point with band energies, 2 runs (20 atoms, 180 k-points, spin-polarised): 51 s (bands at 46 k-points) and 60 s (bands at 154 k-points) on 16 vCPUs (Intel Xeon).", "PBEsol+U DFPT permittivity and Born charges with their ground state (20 atoms, 72 k-points, further k-points of its own for the field's response, spin-polarised): 2.0 min on 16 vCPUs (Intel Xeon).", "phono3py and FourPhonon, phonon Boltzmann transport with three-phonon scattering and randomly sampled four-phonon processes, after a fit of force constants to given forces (20 atoms, 315 three-phonon q-points): 4.5 min on 16 vCPUs (AMD EPYC).", "Together these used 14 vCPU-hours."]}}